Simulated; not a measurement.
{"property": "capture of carriers at a defect's level", "host": "α-Al₂O₃", "formula": "Al2O3", "space_group": "R-3c", "defect": "Si on a site of Al next to a vacancy of Al", "symbol": "Si_Al–v_Al", "level": "(-1/-2)", "series": ["Capture at the levels of Si_Al–v_Al in α-Al₂O₃", "Capture at the (-1/-2) level of Si_Al in α-Al₂O₃, alone and with a neighbouring defect", "Capture at the (-1/-2) level of v_Al in α-Al₂O₃, alone and with a neighbouring defect"], "method": "Every value is calculated by DFT, and not measured, in our plane-wave PAW DFT code. Each is under its method's name: the screened hybrid HSE06; DD-r²SCAN, which is r²SCAN with a share of 1/ε∞ = 0.322 of unscreened exact exchange; the middle-range hybrid HISS; or plain r²SCAN, whose gap is too narrow. The cell has 190 sites, on r²SCAN's lattice, with one mean-value k-point and smooth cutoffs centred on 510 eV (HSE06 and HISS) and 540 eV (DD-r²SCAN and r²SCAN). Each charge's start came from a search of many sites, shapes and spins in r²SCAN and HSE06, on an earlier build. HSE06 relaxed those starts. To find two states that a downhill path joins, one charge's structure is then given the other charge and relaxed. Each method relaxed both states at those spins, and followed each along the line through the minima, with closed shells kept unpolarised. Lower electronic states were searched for at both minima's structures, and not at the other points. The points take a looser SCF tolerance than the default, which moved a test's energy by under 0.2 meV. Where the carrier leaves its orbital on the defect, the difference of the two curves is extended as a straight line. Levels have Kumagai and Oba's correction (Phys. Rev. B 89, 195205), and count from that method's own band edges. The ions beyond the cell are added, as a second vibration that a point charge displaces, to the relaxation energies, Huang–Rhys factors, light, barriers and cross-sections. Cross-sections follow Alkauskas, Yan and Van de Walle (Phys. Rev. B 90, 075202), on each method's anharmonic curves. All take HSE06's electron–phonon coupling with the bands within 26 meV of the edge, uncorrected for the cell's charge, and a point charge's Sommerfeld factor at HSE06's harmonic mean mass. That analysis is by our own code. There is no spin–orbit coupling, dispersion term, vibrational entropy or narrowing of the gap by vibrations.", "lab_check": {"result": "This kind missed most of the marks that were set before it was compared with measurements. Only its levels passed. The figures are HSE06's, mostly for Si, Ge and GaN, and no gate oxide or silicon nitride was checked.", "levels": "Passed in HSE06 and DD-r²SCAN, and missed in the other two. 55 of 57 were found, and missed by 0.13 eV on average (10% of the gap), and by up to 0.67. DD-r²SCAN's missed by 0.13, HISS's by 0.18 and r²SCAN's by 0.28. Differences within a host missed by 0.14 eV, which is 90% of their mean size, though those over 0.2 eV had the right sign in 93% of pairs. The only three in oxides (Ga₂O₃ and ZnO) were all about 0.4 eV too shallow (34 to 71% of their depth). HSE06's gaps of GaN and AlN are 8% too narrow, and the other hybrids' 5 to 16% too wide. Oxides' gaps may be further off.", "relaxation_energies": "Missed. 20 were too large by 0.17 eV on average (53% of the measured mean), as an offset and not a factor, and the other hybrids' were larger still. In GaN about 0.07 eV of that comes from how the measured ones are defined. Changes within a host were good to 28%, and those over 0.1 eV had the right sign in 96% of pairs. Ten phonon energies were 37% too low, largely as they leave out the ions beyond the cell.", "light": "Missed. All 16 energies were too low, by 0.45 eV on average (17%; DD-r²SCAN's missed by 12% and HISS's by 11%) and by up to 1.3 in ZnO, though changes over 0.2 eV within a host all had the right sign. Ten widths in GaN were within 11% on average, but their order was unreliable.", "cross_sections": "Missed badly. 30 of 44 got a value. The 16 that release under three times their relaxation energy were off by a median factor of 10, and by up to 10⁵. The other 14 were off by a median factor of about 6,000, and by up to 10¹⁰ or more, nearly all too low, as were all 7 at attractive centres.", "barriers": "Missed. The cross-sections' own had a value for only 11, which missed by 0.02 eV on average, or as much as their size. Of the 16 classical barriers on the curves, 8 were under 0.1 eV, and the rest were 0.12 to 2.3 eV. So a high barrier or a small cross-section here doesn't show that the real capture is slow."}, "known_error": "A random sample, of 69 levels of 25 defects, was repeated in HSE06 in a cell about twice as large, at one k-point. In gaps over 2 eV the levels moved by 0.3% of the gap on average, the relaxation energies by 1.5% of their mean and the barriers by 5% of theirs. In narrower gaps those were 1.3%, 7% and 27%, the last mostly in a few cases. Cross-sections typically moved under twofold, but at worst by over 10⁵ (in Ge). By the later, fuller set of those repeats, about one in nine distances between the minima, and one in seven Huang–Rhys factors, moved by 10% or more. Searching 26 crossings in all coordinates changed their barriers by about 20% of their mean, and lowered 5 by over 0.1 eV. In a small cell, VASP's HSE06 repeated 172 sums of the two relaxation energies to 0.3% of their mean in the wider gaps, and to 0.5% in the narrower. In one more it ended in another electronic state, and was 55% higher. A barrier that rests on an extended curve is rough. Searching 61 defects again, with three times the random moves, found a lower state at 7 of their 183 stable charges (4%).", "definitions": "Q is the mass-weighted distance along the straight line from the higher charge's minimum (x = 0) to the lower's (x = 1). A charge's relaxation energy is its energy at the other's structure above its own minimum. Its phonon energy is from the cell's curvature along Q about that minimum, and its Huang–Rhys factor counts the phonons in its relaxation. A barrier on the curves is the least classical energy at which the two states meet, with the carrier at its band's edge. Tunnelling or a crossing off the line can make a real activation energy far lower, and a repulsive centre's field adds to it. Marcus's is (released − λ)²/4λ, for the mean relaxation energy λ, where the two are within twofold. A capture is inverted if it releases more than the final charge's relaxation energy. Light's energies are vertical ones, between the level and that band's edge. They're given where they lie in the gap and both charges keep the carrier on the defect, and don't show that it glows. A width is at half height, for a Gaussian. It takes one vibration along the line for all those in the cell, and so is narrower than they would give wherever soft and stiff ones both take part. A cross-section is for direct capture by many phonons alone, into one final structure, and is the coefficient over √(3kT/m), with the density-of-states mass. It leaves out capture through excited or hydrogen-like states, other vibrations, Auger capture and light, so a real one can be far larger. The carrier is taken to be in its band, though many oxides trap holes by themselves. A host's atom between the sites, with an empty site beside it, has sometimes just swung aside by about 1 Å, with its bonds whole. A small v is a vacancy.", "notes_with_values_in_HSE06_unless_they_name_another_method": ["Some of these results are doubtful; see the notes after them."], "band_gap_eV": {"HSE06": 8.11, "DD-r²SCAN": 10.15, "HISS": 9.45, "r²SCAN": 7.15}, "level_above_valence_band_eV": {"HSE06": 1.64, "DD-r²SCAN": 2.73, "HISS": 2.18, "r²SCAN": 1.01}, "distance_between_the_minima_u½Å": {"HSE06": 1.51, "DD-r²SCAN": 1.62, "HISS": 1.62, "r²SCAN": 0.98}, "longest_move_of_an_atom_Å": {"HSE06": 0.16, "DD-r²SCAN": 0.19, "HISS": 0.19, "r²SCAN": 0.11}, "part_of_each_relaxation_energy_from_ions_beyond_the_cell_eV": 0.39, "states": [{"charge": -1, "net_spin_μB": 1, "structure_in_HSE06": "One Al lies between the sites, with 6 O at 1.91 to 1.93 Å. One Si lies on a 6-fold site of Al, with 6 O at 1.75 to 1.88 Å. A 6-fold site of Al is empty, 1.92 Å from the Al and 6.28 Å from the Si. A 6-fold site of Al is empty, 1.93 Å from the Al and 2.44 Å from the Si. The two empty sites are 3.85 Å apart. Those two atoms are 4.37 Å apart.", "relaxation_energy_eV": {"HSE06": 1.12, "DD-r²SCAN": 1.58, "HISS": 1.57, "r²SCAN": 0.65}, "phonon_energy_meV": {"HSE06": 59, "DD-r²SCAN": 62, "HISS": 62, "r²SCAN": 54}, "Huang_Rhys_factor": {"HSE06": 16.0, "DD-r²SCAN": 23.0, "HISS": 23.0, "r²SCAN": 8.4}}, {"charge": -2, "net_spin_μB": 0, "structure_in_HSE06": "One Al lies between the sites, with 6 O at 1.91 to 1.92 Å. One Si lies on a 6-fold site of Al, with 6 O at 1.76 to 1.87 Å. A 6-fold site of Al is empty, 1.92 Å from the Al and 6.29 Å from the Si. A 6-fold site of Al is empty, 1.93 Å from the Al and 2.44 Å from the Si. The two empty sites are 3.85 Å apart. Those two atoms are 4.37 Å apart.", "relaxation_energy_eV": {"HSE06": 1.52, "DD-r²SCAN": 1.71, "HISS": 1.72, "r²SCAN": 0.9}, "phonon_energy_meV": {"HSE06": 66, "DD-r²SCAN": 67, "HISS": 68, "r²SCAN": 67}, "Huang_Rhys_factor": {"HSE06": 21.0, "DD-r²SCAN": 23.0, "HISS": 23.0, "r²SCAN": 11.0}}], "electron_capture": {"reaction": "Si_Al–v_Al(-1) + e⁻ → Si_Al–v_Al(-2)", "centre": "repulsive", "energy_released_eV": {"HSE06": 6.47, "DD-r²SCAN": 7.42, "HISS": 7.26, "r²SCAN": 6.14}, "barrier_on_the_curves_eV": {"HSE06": "over 2.5", "DD-r²SCAN": "over 2.5", "HISS": "over 2.5", "r²SCAN": "over 2.5"}, "Marcus's_barrier_eV": {"HSE06": "over 2.5", "DD-r²SCAN": "over 2.5", "HISS": "over 2.5", "r²SCAN": "over 2.5"}, "emitted_light_eV": {"HSE06": 4.95, "DD-r²SCAN": 5.7, "HISS": 5.55, "r²SCAN": 5.24}, "its_width_at_0_K_eV": {"HSE06": 0.81, "DD-r²SCAN": 0.83, "HISS": 0.84, "r²SCAN": 0.68}, "absorbed_light_that_frees_the_carrier_eV": {"HSE06": 7.59, "DD-r²SCAN": 9.0, "HISS": 8.83, "r²SCAN": 6.8}, "doubts_on_the_cross_section": "In HSE06 the capture releases over three times its relaxation energy, where one vibration gives far too little, and other routes usually take over.", "direct_multiphonon_cross_section_at_300_K_cm²": {"HSE06": "under 1e-24", "DD-r²SCAN": "under 1e-24", "HISS": "under 1e-24", "r²SCAN": "under 1e-24"}, "in_HSE06": {"coupling_eV_per_u½Å": 0.0091, "coupling_taken_at": "Si_Al–v_Al(-1)", "Sommerfeld_factor_at_300_K": 0.011}}, "hole_capture": {"reaction": "Si_Al–v_Al(-2) + h⁺ → Si_Al–v_Al(-1)", "centre": "attractive", "energy_released_eV": {"HSE06": 1.64, "DD-r²SCAN": 2.73, "HISS": 2.18, "r²SCAN": 1.01}, "barrier_rests_on_an_extended_curve_in": "HSE06, DD-r²SCAN, HISS and r²SCAN", "barrier_on_the_curves_eV": {"HSE06": 0.05, "HISS": 0.08, "r²SCAN": 0.05}, "Marcus's_barrier_eV": {"HSE06": 0.02, "DD-r²SCAN": 0.18, "HISS": 0.04, "r²SCAN": 0.02}, "emitted_light_eV": {"HSE06": 0.53, "DD-r²SCAN": 1.15, "HISS": 0.61, "r²SCAN": 0.35}, "its_width_at_0_K_eV": {"DD-r²SCAN": 0.76}, "absorbed_light_that_frees_the_carrier_eV": {"HSE06": 3.16, "DD-r²SCAN": 4.45, "HISS": 3.9, "r²SCAN": 1.91}, "doubts_on_the_cross_section": "A value over 2.0e-14 cm² passes what s-wave scattering allows at 300 K, so it only shows that the capture is very fast.", "direct_multiphonon_cross_section_at_300_K_cm²": {"HSE06": 3e-13, "DD-r²SCAN": 7.9e-15, "HISS": 1.8e-13, "r²SCAN": 1.7e-13}, "its_range_among_the_hybrids_in_decades": 1.6, "in_HSE06": {"coupling_eV_per_u½Å": 0.062, "coupling_taken_at": "Si_Al–v_Al(-1)", "Sommerfeld_factor_at_300_K": 31.0, "coefficient_at_300_K_cm³_per_s": 2.4e-06, "cross_section_cm²": {"150 K": 5.6e-13, "450 K": 2.1e-13}, "its_activation_energy_near_300_K_eV": -0.02}}, "agreement_between_methods": {"the_level_lies": {"in the gap's lower half": "HSE06, DD-r²SCAN, HISS and r²SCAN"}, "the_lower_barrier_on_the_curves_is": {"the hole's": "HSE06, DD-r²SCAN, HISS and r²SCAN"}, "the_electron's_capture_is": {"inverted": "HSE06, DD-r²SCAN, HISS and r²SCAN"}, "the_hole's_capture_is": {"inverted": "HSE06, DD-r²SCAN, HISS and r²SCAN"}, "range_of_λ_among_the_hybrids_as_percent_of_its_mean": 21}, "atoms_in_HSE06": {"orbital_that_takes_the_carrier": "By Löwdin's projections at x = 0.5 and one k-point, which can make like atoms differ, it has 66% on O15 (mostly p) and 10% on O18 (mostly p), and 2% on the half of the atoms that is furthest from the defect.", "bonds_and_near_distances_that_change_most_Å_from_-1_to_-2": ["Al3–O17 1.941 → 2.097", "Al2–O15 1.989 → 1.843", "Al3–O15 1.891 → 1.760", "O15–Al4 1.874 → 1.767", "Al2–O16 1.870 → 1.973", "Al4–O19 1.872 → 1.960", "O15–O9 4.054 → 4.000", "O7–O13 3.959 → 4.000", "O13–O14 2.637 → 2.677"], "shortest_distances_between_a_vacancy's_neighbours_Å": ["O–O 2.54 → 2.54 (2.53 in the perfect crystal)", "O–O 2.54 → 2.54 (2.53 in the perfect crystal)", "O–O 2.54 → 2.54 (2.53 in the perfect crystal)", "O–O 2.64 → 2.68 (2.53 in the perfect crystal)", "O–O 2.67 → 2.68 (2.53 in the perfect crystal)", "O–O 2.70 → 2.68 (2.53 in the perfect crystal)"], "columns": "atom | place at x = 0, in Å from the defect's middle | move to x = 1, in Å | moments at x = 0 and 1, in μB | Bader charges likewise", "about_those_places": "The cell is periodic, and some of these atoms lie nearer to each other, or to the defect's middle, by their images in the next cell than by these places."}, "curves_in_HSE06": {"columns": "x | Q in u½Å | the cell's energy in eV above its own minimum, of Si_Al–v_Al(-1) | of Si_Al–v_Al(-2). Brackets mark a point that the curve leaves out, as one charge's electrons are changing their state there or before it, and a dash one that wasn't obtained.", "points": ["-1.60 | -2.42 | 2.609 | 7.204", "-1.19 | -1.79 | 1.406 | 5.125", "-0.78 | -1.18 | 0.605 | 3.456", "-0.39 | -0.59 | 0.147 | 2.130", "0.00 | 0.00 | 0.000 | 1.126", "0.25 | 0.38 | 0.059 | 0.643", "0.50 | 0.75 | 0.228 | 0.290", "0.75 | 1.13 | 0.479 | 0.074", "1.00 | 1.51 | (0.723) | 0.000", "1.35 | 2.03 | (1.003) | 0.148", "1.69 | 2.56 | – | 0.611", "2.04 | 3.08 | – | 1.414", "2.39 | 3.61 | – | 2.617"]}, "host_crystal": {"primitive_cell_Å": ["-4.7596 0.0000 0.0000", "2.3798 -4.1219 0.0000", "-2.3798 1.3740 4.3321"], "supercell_matrix": [[-2, -3, -1], [0, 2, -1], [3, 0, -1]], "nearest_image_Å": 12.7, "means_over_directions_in_r²SCAN": {"optical_permittivity": 3.1, "static_permittivity": 10.1, "mean_longitudinal_optical_phonon_meV": 108}, "masses_of_one_band_and_valley_in_HSE06": {"electron": {"density_of_states": 0.38, "harmonic_mean": 0.38}, "hole": {"density_of_states": 2.1, "harmonic_mean": 0.9}}}, "notes_on_the_results": {"notes_with_values_in_HSE06_unless_they_name_another_method": ["In HSE06 and r²SCAN the carrier changes its orbital on the defect between the minima. The curves keep to one orbital, so barriers beyond that change are less sure."]}, "run_times": ["HSE06 relaxation and search for lower electronic states in our DFT code, 3 runs (189 atoms): 18 to 31 s each on one H100.", "HSE06 in our DFT code: both charges' relaxations, the points of both curves, and the searches for lower electronic states (189 atoms): 195 s on one H100.", "HSE06 relaxation of the perfect supercell, and band edges in the primitive cell, in our DFT code (190 atoms): 22 s on one H200.", "HSE06 electron–phonon couplings with the band edges in our DFT code (189 atoms): 110 s on one H100.", "DD-r²SCAN in our DFT code: both charges' relaxations, the points of both curves, and the searches for lower electronic states (189 atoms): 262 s on one H100.", "DD-r²SCAN relaxation of the perfect supercell, and band edges in the primitive cell, in our DFT code (190 atoms): 14 s on one H200.", "HISS in our DFT code: both charges' relaxations, the points of both curves, and the searches for lower electronic states (189 atoms): 239 s on one H100.", "HISS relaxation of the perfect supercell, and band edges in the primitive cell, in our DFT code (190 atoms): 28 s on one H200.", "r²SCAN in our DFT code: both charges' relaxations, the points of both curves, and the searches for lower electronic states (189 atoms): 842 s on 32 vCPUs (AMD EPYC 9755).", "r²SCAN relaxation of the perfect supercell, and band edges in the primitive cell, in our DFT code (190 atoms): 12 s on 32 vCPUs (AMD EPYC)."]}